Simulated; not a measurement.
{"formula": "Cu2Cd0.5Mn0.5SiSe4", "space_group": "Pmn2_1", "property": "random alloy", "of": {"alloy": "Cu2Cd1-xMnxSiSe4", "x": 0.5}, "method": {"name": "r²SCAN on a special quasirandom cell of 128 atoms, at 0 K and without the entropy of mixing; the gap is HSE06's without spin–orbit coupling, from that cell's highest filled level to its lowest empty one", "program": "The DFT code, and icet 4.0 for the arrangement", "known_error": "We have no test on such alloys, and in our tests on seven alloys with a gap and no moments, whose interaction parameters were between 0 and 0.25 eV, those lay 0.03 eV from measured or fitted values on average, usually above."}, "notes": ["In our tests two codes' mixing energies differed by up to 1.3 meV per atom, which here would be 0.04 eV in the interaction parameter.", "Without a U, r²SCAN's gap in a compound with moments on an open d shell can be several times too narrow, or missing.", "r²SCAN can choose the wrong magnetic order for an end member, or give one to a crystal that really has none.", "The distances are means over each shared site's 4 nearest atoms."], "values": {"band_gap_eV": null, "mixing_energy_meV_per_atom": 0.8, "interaction_parameter_eV_per_shared_site": 0.027, "formation_energy_eV_per_atom": -0.492, "net_spin_moment_μB_per_atom": 0.0, "mean_sizes_of_spin_moments_in_atomic_spheres_μB": {"Mn": 4.28}, "density_g_per_cm3": 5.22, "volume_Å3_per_atom": 22.04, "volume_above_vegards_law_percent": 0.0, "mean_nearest_neighbour_distances_Å": {"Cd–Se": 2.66, "Mn–Se": 2.56}}, "structure": {"cell": {"a": 7.96, "b": 6.781, "c": 6.534}, "sites": [["Cu", "4b", 0.252, 0.176, 0], [{"Cd": 0.5, "Mn": 0.5}, "2a", 0, 0.6528, 0.0076], ["Si", "2a", 0, 0.3238, 0.5083], ["Se", "2a", 0, 0.3003, 0.1566], ["Se", "2a", 0, 0.6482, 0.6093], ["Se", "4b", 0.231, 0.1591, 0.6333]], "relaxed_in": "r²SCAN", "starting_structure": "one between the relaxed Cu2CdSiSe4 and Cu2MnSiSe4, both begun in the structure of Cu2CdSiSe4, which is a calculated one from the Materials Project"}, "ground_state": {"method": "r²SCAN", "program": "dft", "energy_above_hull_meV_per_atom": 1}, "notes_on_the_results": {"notes": ["Its gap in HSE06 has no value. The magnetic cell is over our size limit for HSE06, of about 1370 valence electrons.", "The cell's spins were started in the antiferromagnetic order that was found for Cu2MnSiSe4. No other start was tried, so a lower state may exist, and a real alloy's spins may be disordered. The mixing energy is taken from each end member's own lowest state, which for Cu2CdSiSe4 has no moments.", "The structure is the supercell's average, in Cu2CdSiSe4's symmetry, and the atoms lie up to 0.07 Å from its sites. A learned potential took the relaxation's first steps, and DFT finished it.", "The formation energy is relative to fcc Cu, hcp Cd, antiferromagnetic δ-Mn (lower in r²SCAN than its usual form), diamond Si and trigonal Se.", "The MnSe on the hull lies 40 meV per atom below its usual form, which is in space group Fm-3m (COD 1541251).", "The SiSe₂ on the hull lies 9 meV per atom below a measured form, which is in space group Ibam (COD 2107125)."]}, "run_times": {"this_property": ["r²SCAN single point, 3 runs (16 atoms): from 34 s (120 k-points) to 53 s (128 k-points) on 4 vCPUs (AMD EPYC), summing to 2.1 min.", "r²SCAN relaxation (16 atoms, 54 k-points, 5 steps): 16 s on 16 vCPUs (AMD EPYC).", "r²SCAN single point with band energies (16 atoms, 72 k-points, bands at 93 k-points): 30 s on 16 vCPUs (AMD EPYC).", "r²SCAN single point with band energies (16 atoms, 72 k-points, bands at 4 k-points): 37 s on 4 vCPUs (AMD EPYC).", "The learned potential PET-OMat, first guess at the structure, which DFT may not use (16 atoms): 8 s on 4 vCPUs (AMD EPYC).", "r²SCAN single point, 8 runs (spin-polarised): from 21 s (16 atoms, 3×3×3 k-mesh, light settings) to 46 s (32 atoms, 12 k-points, light settings) on 4 vCPUs (AMD EPYC), summing to 4.0 min.", "r²SCAN single point, 8 runs (spin-polarised): from 18 s (32 atoms, 12 k-points, light settings) to 9.1 min (128 atoms, 18 k-points) on 16 vCPUs (AMD EPYC), summing to 12 min.", "r²SCAN relaxation, 2 runs (spin-polarised): 36 s (16 atoms, 54 k-points, 5 steps) and 9.3 min (128 atoms, 12 k-points, 4 steps) on 16 vCPUs (AMD EPYC).", "r²SCAN single point with band energies, 5 runs (spin-polarised): from 46 s (32 atoms, 54 k-points, bands at 5 k-points) to 29 min (128 atoms, 18 k-points, bands at 39 k-points) on 16 vCPUs (AMD EPYC), summing to 72 min.", "The learned potential PET-OMat, relaxations of the shaken end members, with the choice of their supercell (128 atoms): 43 s on 4 vCPUs (AMD EPYC).", "icet and the learned potential PET-OMat, search for a special quasirandom structure, and its relaxation to start DFT from (128 atoms): 39 s on 4 vCPUs (AMD EPYC).", "Together these used 26 vCPU-hours.", "Its runs, timed or not, include those on its pure end members."]}}